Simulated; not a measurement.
{"formula": "Er2CdS4", "space_group": "Fd-3m", "property": "relaxed structure and ground state", "method": {"name": "PBEsol", "program": "VASP 6.6.1", "in_general": "The crystal is relaxed with density functional theory in VASP, a plane-wave PAW code, using PBEsol, a GGA functional, with spin. DFT starts from a learned potential's guess (PET-MAD or PET-OMat) where that lies near the starting structure, and from the starting structure too where the guess goes far. A few collinear magnetic orders are tried wherever a moment survives, and the relaxation keeps the starting symmetry unless such an order lowers it. All this is at 0 K, for perfectly ordered crystals, without zero-point energy, spin–orbit coupling, a Hubbard U or long-range dispersion forces. VASP gives the energies, forces and stresses, and our own optimiser moves the atoms and the cell, with the stress corrected for the finite cutoff.", "caveats": ["Holding 4f in the core can leave false steps in formation energy against La and Lu, which keep it in the valence. We haven't measured them in PBEsol. A frozen 4f shell overstates the lanthanides' contraction. In our r²SCAN tests against measured cells, insulators' volumes were typically 2% too large with Pr or Nd and 1 to 2% too small with Dy to Tm, against 0.5% too large with Y, La or Lu.", "Our PAW files hold the 4f electrons of Er in the core, as those of a trivalent ion, so its 4f moments and levels are left out unless a method treats that shell by name."]}, "notes": ["Er is calculated as trivalent, with its 4f electrons held in the core, so their moment and levels are left out.", "Holding 4f in the core can leave false steps in formation energy against La and Lu, which keep it in the valence. We haven't measured them in PBEsol. A frozen 4f shell overstates the lanthanides' contraction. In our r²SCAN tests against measured cells, insulators' volumes were typically 2% too large with Pr or Nd and 1 to 2% too small with Dy to Tm, against 0.5% too large with Y, La or Lu."], "structure": {"origin_choice": 2, "cell": {"a": 11.052}, "sites": [["Er", "16c", 0, 0, 0], ["Cd", "8b", 0.375, 0.375, 0.375], ["S", "32e", 0.2427, 0.2427, 0.2427]], "relaxed_in": "PBEsol", "starting_structure": "a measured one from the Crystallography Open Database", "before_relaxation": {"space_group": "Fd-3m", "origin_choice": 2, "cell": {"a": 11.1}, "sites": [["Er", "16c", 0, 0, 0], ["Cd", "8b", 0.375, 0.375, 0.375], ["S", "32e", 0.2409, 0.2409, 0.2409]]}}, "values": {"volume_Å3_per_atom": 24.11, "density_g_per_cm3": 5.66, "formation_energy_eV_per_atom": -1.692, "band_gap_eV": 0.97, "least_direct_gap_eV": 0.97, "magnetic_order_without_4f_moments": "none"}, "measured": ["Measured at an unlisted temperature: a = 11.100 Å (Tomas et al., Materials Research Bulletin 13, 857, 1978; COD 1525393). The relaxed volume is 1.3% smaller. In the measured cell, the relaxed fractional coordinates put every atom within 0.04 Å of its measured place."], "notes_on_the_results": {"notes": ["Relaxed Er₂CdS₄: space group Fd-3m, 14 atoms in the primitive cell, 24.11 Å³ per atom, 5.66 g/cm³", "Neighbours: Er has 6 S at 2.69 Å [ErS₆ octahedron, angles 87 to 93°]. Cd has 4 S at 2.53 Å [CdS₄ tetrahedron]. S has 1 Cd at 2.53 Å and 3 Er at 2.69 Å. The shortest Er–Er distance is 3.91 Å.", "Formation energy: −1.692 eV per atom, from hcp Er (space group P6_3/mmc), hcp Cd (space group P6_3/mmc) and orthorhombic S₈ (space group Fddd).", "Magnetism: no moments survive from a start with parallel spins. Er's 4f moment is left out, since its 4f electrons are held in the core.", "Band gap (PBEsol): 0.97 eV, direct, at Γ."]}, "run_times": {"this_calculation": ["VASP, PBEsol single point, 2 runs (14 atoms): 40 s (4×4×4 k-mesh) and 56 s (16 k-points, spin-polarised, light settings) on 16 vCPUs.", "The learned potential PET-OMat, finite-difference Hessian to precondition DFT's relaxation (14 atoms): 20 s on 4 vCPUs (AMD EPYC).", "VASP, PBEsol relaxation (14 atoms, 3×3×3 k-mesh, 3 steps): 54 s on 16 vCPUs (AMD EPYC).", "VASP, PBEsol single point with band energies (14 atoms, 4×4×4 k-mesh, bands at 34 k-points): 2.6 min on 16 vCPUs (Intel Xeon).", "Together these used 83 vCPU-minutes."]}}